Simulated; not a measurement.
{"formula": "Cu3Au8Zn2", "space_group": "Cmmm", "property": "electric field gradients and quadrupole couplings", "method": {"name": "r²SCAN", "program": "dft", "known_error": "These runs use's own PAW data, which differ from the ground state's."}, "notes": ["The gradients are for atoms at rest. Vzz is the tensor's principal value of largest size. A coupling is the size of eQVzz/h, for the isotope's tabulated quadrupole moment Q (Stone, IAEA, INDC(NDS)-0833, 2021). A site's number counts its element's sites in the structure's order.", "Spin–orbit coupling is left out, which can move the gradients at and beside Au. In our tests it moved some heavy elements' by next to nothing, and Bi's in Bi₂Se₃ by over half."], "caution": "Some of these results are doubtful; see the notes after them.", "structure": {"cell": {"a": 7.796, "b": 14.351, "c": 3.992}, "sites": [["Cu", "2a", 0, 0, 0], ["Cu", "4h", 0.2506, 0, 0.5], ["Au", "4j", 0, 0.1278, 0.5], ["Au", "4j", 0, 0.3733, 0.5], ["Au", "8p", 0.2454, 0.3761, 0], ["Zn", "4i", 0, 0.2499, 0]], "relaxed_in": "r²SCAN", "starting_structure": "a calculated one from the Alexandria database"}, "values": {"sites": {"Cu1": {"Vzz_1e21_V_per_m2": -1.16, "asymmetry": 0.67, "isotope": "63Cu", "quadrupole_coupling_size_MHz": 6.17, "highest_NQR_line_MHz": 3.31}, "Cu2": {"Vzz_1e21_V_per_m2": -2.1, "asymmetry": 0.18, "isotope": "63Cu", "quadrupole_coupling_size_MHz": 11.2, "highest_NQR_line_MHz": 5.62}, "Au1": {"Vzz_1e21_V_per_m2": 15.2, "asymmetry": 0.13, "Vzz_axis": "along b", "isotope": "197Au", "quadrupole_coupling_size_MHz": 201, "highest_NQR_line_MHz": 101}, "Au2": {"Vzz_1e21_V_per_m2": 19.9, "asymmetry": 0.11, "Vzz_axis": "along b", "isotope": "197Au", "quadrupole_coupling_size_MHz": 263, "highest_NQR_line_MHz": 132}, "Au3": {"Vzz_1e21_V_per_m2": 18.1, "asymmetry": 0.05, "Vzz_axis": "at 59° to its shortest bond (to Zn)", "isotope": "197Au", "quadrupole_coupling_size_MHz": 239, "highest_NQR_line_MHz": 120}, "Zn": {"Vzz_1e21_V_per_m2": -3.99, "asymmetry": 0.11, "isotope": "67Zn", "quadrupole_coupling_size_MHz": 11.8, "highest_NQR_line_MHz": 3.52}}}, "ground_state": {"method": "r²SCAN", "program": "dft", "energy_above_hull_meV_per_atom": 63, "magnetic_order": "none"}, "notes_on_the_results": {"notes": ["By Löwdin's projections in the DFT code, Au1's d orbitals hold 9.76 electrons, and dxy + dx²−y² − (dxz + dyz)/2 − dz² is −0.03, with z along the axis of Vzz; Au2's d orbitals hold 9.76 electrons, and dxy + dx²−y² − (dxz + dyz)/2 − dz² is −0.04, with z along the axis of Vzz; Au3's d orbitals hold 9.76 electrons, and dxy + dx²−y² − (dxz + dyz)/2 − dz² is −0.04, with z along the axis of Vzz. These counts move charge from anions to cations, so they compare only between sites with like neighbours, and to about 0.03 electron. A positive imbalance makes Vzz more positive, but uneven p orbitals, which aren't counted, often outweigh it.", "The gradient at Au1, Au2 and Au3 is less sure than the known error says. Those of linear gold(I) were 11 to 38% too small, and those of square-planar gold(III) up to 1.9 mm/s off, most of all where the measured one is near zero.", "At Cu1, Cu2 and Zn, a coarser mesh of k-points may change the gradient by up to a quarter, or by 0.04 × 10²¹ V/m² where it is small."]}, "run_times": {"this_property": ["r²SCAN single point with electric field gradients (13 atoms, 864 k-points): 73 s on 4 vCPUs (Intel Xeon).", "r²SCAN single point with electric field gradients on a coarser k-mesh as a check (13 atoms, 400 k-points): 79 s on 4 vCPUs (Intel Xeon).", "r²SCAN single point (13 atoms, 400 k-points): 29 s on 16 vCPUs (Intel Xeon).", "Together these used 18 vCPU-minutes."]}}